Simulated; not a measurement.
{"material": "Sr3Al2Ge2", "space_group": "Immm (71)", "method": "Plane-wave PAW DFT in our DFT code, on a perfect, fully ordered crystal, which may really be disordered, or stable only at another pressure or temperature. The main method, r²SCAN, relaxed it at 0 K within its space group, and searched its primitive cell for a lower electronic or magnetic state. Its Fermi surface is in r²SCAN, PBEsol, LAK (the meta-GGA of Lebeda, Aschebrock and Kümmel), HSE06 and r²SCAN with spin–orbit coupling, all from that structure and any moments, with no further search. Spin–orbit coupling is left out unless it's named. The interpolated bands were cut into sheets at a row of energies, for a thermal mean at 295 K, and Chambers's formula was summed over the electrons' semiclassical orbits on them, without magnetic breakdown. Except in any section on phonons, the scattering isn't calculated. Every state is assumed to have either the same mean free path λ or the same relaxation time, whose size then cancels from the weak-field Hall coefficient. The Hall tensors for assumed scattering in r²SCAN, PBEsol, LAK, HSE06 and r²SCAN with spin–orbit coupling, at 295 and 0 K, and any bands' parts of them, come instead from further runs, in which our own code summed the weak-field limit of Chambers's formula over the sheets' triangles, with no orbits. Those sheets were cut at the usual accuracy.", "definitions": "The Hall tensor R is that of E = (R B) × J, and is negative for electrons. Its mean is a third of its trace. The Hall density is 1/|eR|, from that mean, and counts the carriers only for a single round pocket. ρλ is the resistivity times an equal path, and its mean is that of the mean conductivity. The Hall mobility is the size of the mean R over the mean resistivity, so in an anisotropic metal it mixes directions. It's left out where the anisotropy is extreme, or puts it above the mobility for every choice of axes. The ballistic conductance is per area of the named plane. x lies along a, y in the plane of a and b, and z at right angles to both.", "tests": "Our tests, as shares of a Hall tensor's largest component (or of 0.5e-10 m³/C, if that is more), for assumed scattering: in the main method, finer meshes and sheets moved about 4,000 metals' tensors at 0 K by a median 0.3%, about one in 100 by over 10%, and the worst by 56%. Our own sum over the triangles stands in for the orbits where the usual sheets failed, where ρλ differs over tenfold between directions, or where the tensors at 0 and 295 K lie very far apart. In PBEsol, VASP with BoltzTraP2 repeated 131 cells of up to 8 atoms within a median 2.5% for equal paths and 5% for equal times, though a tenth were over about 20% off, and the worst 73%. The finer settings moved the mean transverse magnetoresistance at 100 T nm by a median 0.3% of itself and up to 20%, where it's over 0.001%. HSE06's k-mesh is twice as coarse as the others', and neither it nor the phonons' meshes were tested.", "lab_check": "Our Hall coefficients missed their lab check, which was fixed beforehand for equal paths. In 15 nonmagnetic compounds at room temperature, two of them silicides and none an aluminide, the main method's differed from the measured ones by a median 59%, with one sign wrong, and 5 of 14 elements' signs were wrong too. For equal times the compounds' differed by 57%, with no sign wrong. With the phonons' own scattering they differed by 39%, with no sign wrong, in the 14 that gave a value. Most of the measurements are of films or were read off figures, and three doubtful ones were left out. Other studies of three of our worst misses, which we looked for only afterwards, differ from those used by up to tenfold and lie nearer to ours, so these figures may overstate our errors up to twofold.", "series": ["Crystals in Immm with 2 Al, 2 Ge and 1+2 X in the primitive cell: Hall coefficients", "Crystals in Immm with 2 Al, 1+2 Sr and 2 X in the primitive cell: Hall coefficients"], "doubts": ["Some of these results are doubtful; see the notes after them."], "with_the_phonons'_scattering": "Its phonons weren't calculated, so its stability is unchecked too.", "Hall_coefficient_at_295_K_for_assumed_scattering_1e-10_m3_C": {"r²SCAN": {"equal_mean_free_paths": {"field along a": 0.107, "field along b": 1.62, "field along c": 4.57, "mean": 2.1}, "equal_relaxation_times": {"field along a": 7.7, "field along b": 0.931, "field along c": 5.77, "mean": 4.8}}, "PBEsol": {"equal_mean_free_paths": {"field along a": -7.08, "field along b": -5.56, "field along c": 3.68, "mean": -2.99}, "equal_relaxation_times": {"field along a": 3.98, "field along b": -2.0, "field along c": 5.1, "mean": 2.36}}, "LAK": {"equal_mean_free_paths": {"field along a": -0.197, "field along b": 0.978, "field along c": 3.06, "mean": 1.28}, "equal_relaxation_times": {"field along a": 10.1, "field along b": 2.29, "field along c": 5.97, "mean": 6.11}}, "HSE06": {"equal_mean_free_paths": {"field along a": -1.28, "field along b": 0.986, "field along c": 3.65, "mean": 1.12}, "equal_relaxation_times": {"field along a": 6.03, "field along b": 1.02, "field along c": 5.38, "mean": 4.14}}, "r²SCAN with spin–orbit coupling": {"equal_mean_free_paths": {"field along a": 0.115, "field along b": 1.62, "field along c": 4.57, "mean": 2.1}, "equal_relaxation_times": {"field along a": 7.68, "field along b": 0.927, "field along c": 5.77, "mean": 4.79}}}, "its_mean_for_equal_paths": {"sign": "The methods disagree on its sign.", "range_across_methods_1e-10_m3_C": 5.09, "as_percent_of_their_mean_size": 270.0, "equal_times_give_the_opposite_sign_in": ["PBEsol"]}, "from_that_mean": {"r²SCAN": {"sign": "as of holes", "Hall_density_1e22_per_cm3": 2.97, "Hall_density_per_atom": 0.842, "Hall_mobility_for_each_nm_of_path_cm2_V_s": 0.474}, "LAK": {"sign": "as of holes", "Hall_density_1e22_per_cm3": 4.87, "Hall_density_per_atom": 1.38, "Hall_mobility_for_each_nm_of_path_cm2_V_s": 0.286}, "HSE06": {"sign": "as of holes", "Hall_density_1e22_per_cm3": 5.58, "Hall_density_per_atom": 1.58, "Hall_mobility_for_each_nm_of_path_cm2_V_s": 0.253}, "r²SCAN with spin–orbit coupling": {"sign": "as of holes", "Hall_density_1e22_per_cm3": 2.97, "Hall_density_per_atom": 0.841, "Hall_mobility_for_each_nm_of_path_cm2_V_s": 0.475}}, "by_band_in_r²SCAN_for_equal_paths": {"about": "The bands near the Fermi level, upwards in energy, but for those with next to no part. Two that a screw axis sticks together on a face of the zone count as one.", "bands": [{"percent_of_the_conductivity": 46.2, "part_of_the_mean_Hall_coefficient_1e-10_m3_C": 3.63}, {"percent_of_the_conductivity": 53.8, "part_of_the_mean_Hall_coefficient_1e-10_m3_C": -1.53}]}, "magnetoresistance": {"about": "The rise of the resistivity in a field, in % and to no finer than 0.001, for equal paths. It depends only on the field times the path. A mean is over fields and currents along x, y and z. These values have no lab check.", "transverse_mean": {"r²SCAN": {"100 T nm": 0.51, "1000 T nm": 29.0}, "PBEsol": {"100 T nm": 0.75, "1000 T nm": 31.0}, "LAK": {"100 T nm": 0.57, "1000 T nm": 30.0}, "HSE06": {"100 T nm": 0.57, "1000 T nm": 31.0}, "r²SCAN with spin–orbit coupling": {"100 T nm": 0.51, "1000 T nm": 29.0}}, "longitudinal_mean": {"r²SCAN": {"100 T nm": 0.19, "1000 T nm": 8.4}, "PBEsol": {"100 T nm": 0.21, "1000 T nm": 7.2}, "LAK": {"100 T nm": 0.22, "1000 T nm": 8.5}, "HSE06": {"100 T nm": 0.23, "1000 T nm": 9.4}, "r²SCAN with spin–orbit coupling": {"100 T nm": 0.19, "1000 T nm": 8.4}}, "in_r²SCAN_at_100_T_nm": {"field along x": {"current along x": 0.008, "current along y": 0.018, "current along z": 0.78}, "field along y": {"current along x": 0.009, "current along y": 0.032, "current along z": 1.5}, "field along z": {"current along x": 0.18, "current along y": 0.56, "current along z": 0.52}}}, "Fermi_surface": {"r²SCAN": {"rho_lambda_1e-16_ohm_m2": {"along a": 25.3, "along b": 38.4, "along c": 465.0, "mean": 44.3}, "mean_speed_1e5_m_s": 4.9, "ballistic_conductance_1e15_S_m2": {"(001)": 0.0454, "(100)": 0.232, "(010)": 0.176, "(110)": 0.223, "(101)": 0.227, "(011)": 0.172, "(111)": 0.22}}, "PBEsol": {"rho_lambda_1e-16_ohm_m2": {"along a": 23.9, "along b": 37.8, "along c": 325.0, "mean": 42.0}, "mean_speed_1e5_m_s": 4.65, "ballistic_conductance_1e15_S_m2": {"(001)": 0.0561, "(100)": 0.245, "(010)": 0.18, "(110)": 0.235, "(101)": 0.24, "(011)": 0.177, "(111)": 0.232}}, "LAK": {"rho_lambda_1e-16_ohm_m2": {"along a": 26.4, "along b": 36.9, "along c": 497.0, "mean": 44.8}, "mean_speed_1e5_m_s": 4.82, "ballistic_conductance_1e15_S_m2": {"(001)": 0.0426, "(100)": 0.225, "(010)": 0.182, "(110)": 0.218, "(101)": 0.22, "(011)": 0.177, "(111)": 0.215}}, "HSE06": {"rho_lambda_1e-16_ohm_m2": {"along a": 26.2, "along b": 36.5, "along c": 433.0, "mean": 44.2}, "mean_speed_1e5_m_s": 5.45, "ballistic_conductance_1e15_S_m2": {"(001)": 0.0461, "(100)": 0.227, "(010)": 0.183, "(110)": 0.221, "(101)": 0.222, "(011)": 0.179, "(111)": 0.218}}, "r²SCAN with spin–orbit coupling": {"rho_lambda_1e-16_ohm_m2": {"along a": 25.3, "along b": 38.4, "along c": 465.0, "mean": 44.3}, "mean_speed_1e5_m_s": 4.9, "ballistic_conductance_1e15_S_m2": {"(001)": 0.0454, "(100)": 0.232, "(010)": 0.176, "(110)": 0.223, "(101)": 0.227, "(011)": 0.172, "(111)": 0.22}}}, "at_0_K": {"Hall_coefficient_1e-10_m3_C": {"r²SCAN": {"equal_mean_free_paths": {"field along a": 0.955, "field along b": 2.0, "field along c": 5.86, "mean": 2.94}, "equal_relaxation_times": {"field along a": 7.46, "field along b": 1.02, "field along c": 5.8, "mean": 4.76}}, "PBEsol": {"equal_mean_free_paths": {"field along a": -8.28, "field along b": -3.62, "field along c": 3.24, "mean": -2.89}, "equal_relaxation_times": {"field along a": 3.97, "field along b": -1.71, "field along c": 4.92, "mean": 2.39}}, "LAK": {"equal_mean_free_paths": {"field along a": 0.949, "field along b": 2.23, "field along c": 5.73, "mean": 2.97}, "equal_relaxation_times": {"field along a": 9.63, "field along b": 2.41, "field along c": 5.96, "mean": 6.0}}, "HSE06": {"equal_mean_free_paths": {"field along a": -0.743, "field along b": 2.11, "field along c": 5.76, "mean": 2.38}, "equal_relaxation_times": {"field along a": 5.82, "field along b": 1.13, "field along c": 5.43, "mean": 4.13}}, "r²SCAN with spin–orbit coupling": {"equal_mean_free_paths": {"field along a": 0.969, "field along b": 2.0, "field along c": 5.86, "mean": 2.94}, "equal_relaxation_times": {"field along a": 7.45, "field along b": 1.02, "field along c": 5.8, "mean": 4.75}}}, "largest_change_of_a_component_with_finer_meshes_and_sheets_in_r²SCAN": {"equal_mean_free_paths": {"1e-10_m3_C": 0.012, "percent_of_the_largest_component": 0.2}, "equal_relaxation_times": {"1e-10_m3_C": 0.017, "percent_of_the_largest_component": 0.2}}}, "copper_calculated_likewise": {"Hall_coefficient_at_295_K_1e-10_m3_C": {"with_the_phonons'_scattering": {"r²SCAN": -0.399, "PBEsol": -0.389, "RPBE": -0.477}, "equal_mean_free_paths": {"r²SCAN": -0.357, "PBEsol": -0.358, "LAK": -0.35, "HSE06": -0.375}, "equal_relaxation_times": {"r²SCAN": -0.452, "PBEsol": -0.453, "LAK": -0.444, "HSE06": -0.472}}, "transverse_magnetoresistance_at_100_T_nm_percent": {"r²SCAN": 0.027, "PBEsol": 0.027, "LAK": 0.027, "HSE06": 0.028}}, "structure_in_r²SCAN": {"conventional_cell": {"lengths_A": [4.2352, 4.8676, 19.2381], "angles_deg": [90.0, 90.0, 90.0]}, "primitive_vectors_A": [[-2.1176, 2.4338, 9.619], [2.1176, -2.4338, 9.619], [2.1176, 2.4338, -9.619]], "fractional_sites": [["Sr", 0.0, 0.0, 0.0], ["Sr", 0.1844, 0.6844, 0.5], ["Sr", 0.8156, 0.3156, 0.5], ["Al", 0.4336, 0.4336, 0.0], ["Al", 0.5664, 0.5664, 0.0], ["Ge", 0.3595, 0.8595, 0.5], ["Ge", 0.6405, 0.1405, 0.5]]}, "notes_on_the_results": {"doubts": ["In r²SCAN its ρλ differs 18-fold between directions, so a polycrystal's Hall coefficient can lie far from this mean.", "In LAK and HSE06 the Hall tensor's terms change sharply with energy, which our row of energies may not resolve, so at 295 K it may be 10% off or more."]}, "run_times": ["r²SCAN relaxation of the crystal, with a search for lower electronic states, in our DFT code (7 atoms): 1,201 s on 32 vCPUs (AMD EPYC 9755).", "r²SCAN Fermi sheets at 295 K, with their orbits in a magnetic field, in our DFT code (7 atoms): 42 s on 16 vCPUs (AMD EPYC).", "r²SCAN Fermi sheets at 0 K, with their orbits in a magnetic field, in our DFT code, 2 runs (7 atoms): 96 to 108 s each on 16 vCPUs (AMD EPYC, Intel Xeon).", "PBEsol Fermi sheets at 295 K, with their orbits in a magnetic field, in our DFT code (7 atoms): 94 s on 16 vCPUs (Intel Xeon).", "PBEsol Fermi sheets at 0 K, with their orbits in a magnetic field, in our DFT code (7 atoms): 66 s on 16 vCPUs (Intel Xeon).", "LAK Fermi sheets at 295 K, with their orbits in a magnetic field, in our DFT code (7 atoms): 61 s on 16 vCPUs (AMD EPYC).", "LAK Fermi sheets at 0 K, with their orbits in a magnetic field, in our DFT code (7 atoms): 123 s on 16 vCPUs (Intel Xeon).", "HSE06 Fermi sheets at 295 K, with their orbits in a magnetic field, in our DFT code (7 atoms): 114 s on 16 vCPUs (Intel Xeon).", "HSE06 Fermi sheets at 0 K, with their orbits in a magnetic field, in our DFT code (7 atoms): 91 s on 16 vCPUs (AMD EPYC).", "r²SCAN with spin–orbit coupling Fermi sheets at 295 K, with their orbits in a magnetic field, in our DFT code (7 atoms): 130 s on 16 vCPUs (AMD EPYC).", "r²SCAN with spin–orbit coupling Fermi sheets at 0 K, with their orbits in a magnetic field, in our DFT code (7 atoms): 284 s on 16 vCPUs (Intel Xeon).", "r²SCAN Fermi sheets at 295 K, for the sum over their triangles, in our DFT code (7 atoms): 114 s on 16 vCPUs (AMD EPYC).", "PBEsol Fermi sheets at 295 K, for the sum over their triangles, in our DFT code (7 atoms): 98 s on 16 vCPUs (AMD EPYC).", "LAK Fermi sheets at 295 K, for the sum over their triangles, in our DFT code (7 atoms): 163 s on 16 vCPUs (AMD EPYC).", "HSE06 Fermi sheets at 295 K, for the sum over their triangles, in our DFT code (7 atoms): 220 s on 16 vCPUs (AMD EPYC).", "r²SCAN with spin–orbit coupling Fermi sheets at 295 K, for the sum over their triangles, in our DFT code (7 atoms): 537 s on 16 vCPUs (AMD EPYC).", "r²SCAN Fermi sheets at 0 K, for the sum over their triangles, in our DFT code (7 atoms): 96 s on 16 vCPUs (AMD EPYC)."]}